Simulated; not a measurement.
{"formula": "ScPdZn11", "space_group": "C2/m", "property": "plasma frequency and Fermi velocity", "method": {"name": "r²SCAN", "program": "The DFT code and BoltzTraP2 26.3.1", "known_error": "In our tests on 28 metals, its plasma frequencies missed the measured ones by 13% in the median and were mostly too high, most of all in the magnets Fe and FeSn, at 1.7 and 2.6 times the measured."}, "notes": ["BoltzTraP2 interpolated the bands from 6538 irreducible k-points. The sums over the Fermi surface are at 300 K, without spin–orbit coupling. The plasma frequency is Drude's, unscreened. All electrons are taken to have one mean free path λ, which isn't calculated. Correlations that make electrons heavier are left out."], "values": {"plasma_frequency_eV": 5.22, "rms_fermi_velocity_1e5_m_per_s": 6.52, "resistivity_times_mean_free_path_1e-16_ohm_m2": 12.6, "lowest_plasma_frequency_eV": 4.97, "highest_plasma_frequency_eV": 5.65, "resistivity_times_mean_free_path_along_best_axis_1e-16_ohm_m2": 11.3, "resistivity_times_mean_free_path_along_worst_axis_1e-16_ohm_m2": 13.7}, "structure": {"cell": {"a": 5.058, "b": 12.357, "c": 6.649, "beta": 111.84}, "sites": [["Sc", "2a", 0, 0, 0], ["Pd", "2c", 0, 0, 0.5], ["Zn", "2d", 0, 0.5, 0.5], ["Zn", "4e", 0.25, 0.25, 0], ["Zn", "8j", 0.1028, 0.393, 0.2114], ["Zn", "8j", 0.1679, 0.1749, 0.3512]], "relaxed_in": "r²SCAN", "starting_structure": "a calculated one from the Alexandria database"}, "ground_state": {"method": "r²SCAN", "program": "dft", "energy_above_hull_meV_per_atom": 24, "magnetic_order": "none"}, "notes_on_the_results": {"notes": ["The plasma frequency is 5.65 eV at 10° from [10−1], 5.02 at 6° from [101] and 4.97 along b, with a root mean square of 5.22. On their own k-mesh, these sums have 0.36 states per eV and atom at the Fermi level.", "The resistivity times λ is 11.3 × 10⁻¹⁶ Ω m² at 4° from [10−1], 13.2 along b and 13.7 at 12° from [101], with a harmonic mean of 12.6."]}, "run_times": {"this_property": ["r²SCAN single point with band energies, 13 runs (13 atoms, 240 k-points): from 17 s (bands at 318 k-points) to 56 s (bands at 1,634 k-points) on 16 vCPUs (AMD EPYC), summing to 7.3 min.", "BoltzTraP2, band interpolation and Boltzmann transport, 4 runs (13 atoms, 7 bands): from 6 s (318 irreducible k-points) to 26 s (2,390 irreducible k-points) on 4 vCPUs (AMD EPYC), summing to 47 s.", "BoltzTraP2, band interpolation and Boltzmann transport (13 atoms, 7 bands, 6,538 irreducible k-points): 1.8 min on 32 vCPUs (Intel Xeon).", "Together these used 2.9 vCPU-hours."]}}